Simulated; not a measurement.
{"formula": "Mg(BF4)2", "space_group": "C2/m", "property": "lattice thermal conductivity", "of": {"temperature_K": 600}, "method": {"name": "the phonons' Boltzmann equation with three-phonon, four-phonon and isotope scattering, and wave-like tunnelling between branches, on forces from r²SCAN+rVV10", "program": "The DFT code, phono3py 4.13 and FourPhonon 1.3, with our own scripts for the force constants", "known_error": "In our tests near 300 K, some in PBEsol, crystals that were too anharmonic for this method or had imaginary modes came out at 0.3 to 4 times the measured value."}, "notes": ["The crystal is taken as perfectly ordered, and any mixing of its elements on one kind of site, as in a solid solution, would usually lower the conductivity, and greatly if their masses differ widely.", "An element's sites are numbered in the order in which the structure lists them.", "Wavevectors q are in the reciprocal axes of the conventional cell.", "The remaining notes are on the crystal's structure and ground state.", "The gap of a halide in r²SCAN+rVV10 is typically 25 to 35% too narrow, by our tests."], "caution": "Some of these results are doubtful; see the notes after them.", "structure": {"cell": {"a": 8.75, "b": 5.094, "c": 5.433, "beta": 89.83}, "sites": [["Mg", "2a", 0, 0, 0], ["B", "4i", 0.3407, 0, 0.2979], ["F", "4i", 0.2017, 0, 0.1639], ["F", "4i", 0.3171, 0, 0.543], ["F", "8j", 0.0748, 0.2758, 0.777]], "relaxed_in": "r²SCAN+rVV10", "starting_structure": "a calculated one, made by putting other elements into a structure from the Materials Project or the Crystallography Open Database and relaxing it with the learned potential PET-OMat"}, "values": {"conductivity_W_per_m_K": null}, "ground_state": {"method": "r²SCAN+rVV10", "program": "dft", "energy_above_hull_meV_per_atom": 0, "magnetic_order": "none"}, "notes_on_the_results": {"notes": ["The conductivity isn't settled, since the calculation gives its phonons a mean width of 28.7% of their frequencies, counting none as over 100%, which is too wide for the method, whose limit is 8%. That width may be the method's error, since the crystal has stiff bonds, with phonons up to 1316 cm⁻¹, and where such bonds swing, as in a molecular ion, this method can overstate four-phonon scattering. Without four-phonon scattering, whose calculated rates are unsure once they are so high, the mean width would be 6.7%. The fitted force constants give no imaginary phonon.", "Much of the heat would pass by tunnelling between modes, which this method overestimates in a crystal of weakly bound layers, chains or molecules. The solution itself came to 1.04 W/(m K), as a mean over directions. That and the figures below may be far off, and count as no values. In our tests, crystals that were too anharmonic mostly came out at 0.4 to 0.9 times their measured conductivities, but CuI at 4 times. The force constants were fitted to the forces in 128 randomly displaced supercells, with Born charges found by perturbation theory with r²SCAN.", "By direction, the solution came to 1.05 W/(m K) along a, 1.08 along b and 0.99 along c. The lowest isn't settled, since much of it is tunnelling between modes, which this method overestimates across weakly bound layers or chains.", "The heat capacity is 3.28 MJ/(m³ K). In displacements as large as classical thermal motion's, the cubic forces are 21% of the harmonic ones. The strongest bonds set that figure, which says little of a loosely held atom. Over all the modes, most of which carry little heat, the phonons' widths are on average 28.7% of their frequencies, and would be 6.7% without four-phonon scattering. Four-phonon collisions make 64% of the scattering of those that carry the heat.", "Half of the heat is carried by phonons below 152 cm⁻¹, and nine tenths below 1037, in a spectrum that reaches 1316 and whose widest gap runs from 581 to 795. Half is carried by free paths of over 0.33 nm, in modes that hold 6.5% of the heat capacity. Half is carried by phonons that are faster than 2.3 km/s, and half by those that live longer than 0.16 ps. These medians follow whichever modes still carry the heat, so more scattering can raise them.", "By frequency, in steps of 200 cm⁻¹ from zero, the shares of the heat are 58, 18, 5, 0, 3 and 11%, with 3% above 1200. By branch, counted from the lowest at each wavevector, the first 6 carry 17, 7, 4, 5, 6 and 7%, and the other 27 together 55%.", "These are the 8 modes with the largest shares of the heat on this mesh of 810 wavevectors, each with its number of equivalent wavevectors, its frequency, speed and lifetime, and their joint share: branch 1 at q = (1/5, 0, 0), ×2, 26 cm⁻¹, 3.6 km/s, 2.1 ps, 1.9%; branch 1 at q = (0, 1/9, 1/9), ×4, 24 cm⁻¹, 3.1 km/s, 1.4 ps, 1.5%; branch 1 at q = (0, 1/9, 0), ×2, 18 cm⁻¹, 2.5 km/s, 3.3 ps, 1.4%; branch 1 at q = (1/5, 1/9, 0), ×4, 28 cm⁻¹, 3.2 km/s, 1.1 ps, 1.3%; branch 1 at q = (1/5, 0, −1/9), ×2, 25 cm⁻¹, 3.9 km/s, 1.5 ps, 1.2%; branch 1 at q = (1/5, 1/9, 1/9), ×4, 36 cm⁻¹, 3.3 km/s, 1.1 ps, 1.1%; branch 2 at q = (1/5, 1/9, 0), ×4, 39 cm⁻¹, 4.2 km/s, 0.56 ps, 1.1%; branch 2 at q = (1/5, 0, 0), ×2, 27 cm⁻¹, 3.8 km/s, 0.81 ps, 0.8%. The modes nearest Γ also stand for the longer waves that the mesh misses, so their shares, and those of the lowest frequencies, depend on the mesh. The four-phonon rates are sampled at random, so the lifetime and share of a mode that is scattered mostly that way can be far off.", "It would be 79% higher without four-phonon scattering, 1% higher with one isotope of each element, and the same by relaxation times, which treat every collision as resisting the flow. Tunnelling between modes gives 77% of it, or 0.80 W/(m K), which is left out of the shares of the heat above. In grains of 100 nm, whose walls scatter every phonon, it is 1.04 W/(m K), or 100% as much. That includes 0.80 W/(m K) of tunnelling, which was calculated again with the walls' scattering added to the modes' widths. Of the heat in those grains, tunnelling aside, half is carried below 155 cm⁻¹ and nine tenths below 1039, and the lowest three branches carry 27%. Tunnelling isn't calculated again for the mean values without four-phonon scattering and with one isotope of each element, but is held at 0.80 W/(m K).", "By the fitted force constants, the lowest optical mode at Γ is 42 cm⁻¹, with 97% of its kinetic energy on F (69% on F3 and 23% on F1); and the lowest mode of the waves that double the cell, at q = (1, 0, 1/2), is 38 cm⁻¹, with 88% of its kinetic energy on F (41% on F2 and 35% on F3). Under 40 cm⁻¹ the fit can be off by tens of cm⁻¹, and can hide a weak instability. A mode can be low because its atoms are heavy, so these shares needn't show which atom is held most loosely.", "At 600 K its phonons are strongly damped. Heat then also shifts their frequencies, which is left out, and can change the value by a third or more. The widths and the four-phonon share may be too high, and the conductivity too low, since the crystal has stiff bonds, with phonons up to 1316 cm⁻¹, and where such bonds swing, as in a molecular ion, this method can overstate four-phonon scattering.", "A separate calculation of its harmonic spectrum, by frozen waves, found no imaginary mode at its own wavevectors."]}, "run_times": {"this_property": ["Drawing of randomly displaced supercells: 2 s on 4 vCPUs (AMD EPYC).", "r²SCAN+rVV10 single point, 86 runs: from 5 s (33 atoms, 16 k-points) to 12 s (55 atoms, 6 k-points) on 16 vCPUs, summing to 11 min.", "r²SCAN+rVV10 single point, 46 runs: from 10 s (33 atoms, 2×2×2 k-mesh) to 17 s (44 atoms, 2×2×2 k-mesh) on 4 vCPUs (AMD EPYC), summing to 10 min.", "r²SCAN DFPT permittivity and Born charges with their ground state (11 atoms, 72 k-points, further k-points of its own for the field's response): 6 s on 16 vCPUs (AMD EPYC).", "phono3py and FourPhonon, phonon Boltzmann transport with three-phonon scattering and randomly sampled four-phonon processes, after a fit of force constants to given forces (11 atoms, 810 three-phonon q-points): 5.0 min on 16 vCPUs (AMD EPYC).", "Together these used 4.9 vCPU-hours."]}}